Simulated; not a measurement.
{"formula": "NbPtAuZn", "space_group": "P4mm", "property": "Mössbauer parameters", "of": {"nucleus": "197Au"}, "method": {"name": "r²SCAN", "program": "dft", "known_error": "Those of linear gold(I) were 11 to 38% too small, and those of square-planar gold(III) up to 1.9 mm/s off, most of all where the measured one is near zero."}, "notes": ["Spin–orbit coupling is left out, which can move the gradients at and beside Pt and Au. In our tests it moved some heavy elements' by next to nothing, and Bi's in Bi₂Se₃ by over half.", "The line was fitted to shifts from −1.47 to +2.45 mm/s, so one outside that range may be further off."], "structure": {"cell": {"a": 2.878, "c": 7.645}, "sites": [["Nb", "1a", 0, 0, 0], ["Pt", "1b", 0.5, 0.5, 0.254], ["Au", "1b", 0.5, 0.5, 0.7258], ["Zn", "1a", 0, 0, 0.4808]], "relaxed_in": "r²SCAN", "starting_structure": "a calculated one from the Alexandria database"}, "values": {"sites": {"Au": {"isomer_shift_mm_per_s": null, "quadrupole_splitting_mm_per_s": -0.02, "Vzz_1e21_V_per_m2": -0.165, "asymmetry": 0, "Vzz_axis": "along c"}}}, "ground_state": {"method": "r²SCAN", "program": "dft", "energy_above_hull_meV_per_atom": 31, "magnetic_order": "none"}, "notes_on_the_results": {"notes": ["The parameters are for atoms at rest. Velocities are for the γ ray of 77.3 keV. The splitting has the sign of eQVzz, for the ground level's tabulated quadrupole moment Q of +547 mb (Stone, IAEA, INDC(NDS)-0833, 2021).", "At Au the isomer shift comes out as +2.95 mm/s.", "By Löwdin's projections in the DFT code, Au's d orbitals hold 9.66 electrons, and dxy + dx²−y² − (dxz + dyz)/2 − dz² is +0.02, with z along the axis of Vzz. These counts move charge from anions to cations, so they compare only between sites with like neighbours, and to about 0.03 electron. A positive imbalance makes Vzz more positive, but uneven p orbitals, which aren't counted, often outweigh it.", "The isomer shift is against a source in Pt, from the density at the nucleus by a straight line that is fitted to the measured shifts of 12 sites. It misses those by nearly a fifth of their range, so the shift isn't given as a value."]}, "run_times": {"this_property": ["r²SCAN single point with electric field gradients (4 atoms, 15,680 k-points): 2.7 min on 4 vCPUs (Intel Xeon).", "r²SCAN single point with electric field gradients on a coarser k-mesh as a check (4 atoms, 6,174 k-points): 72 s on 4 vCPUs (Intel Xeon).", "r²SCAN single point (4 atoms, 3,072 k-points): 33 s on 4 vCPUs (AMD EPYC).", "Together these used 18 vCPU-minutes."]}}